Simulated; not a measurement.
{"formula": "Ba6Ir2In", "space_group": "Immm", "property": "Mössbauer parameters", "of": {"nucleus": "193Ir"}, "method": {"name": "r²SCAN", "program": "dft", "known_error": "These runs use the DFT code's usual PAW data, as the ground state did."}, "notes": ["The hyperfine field rests on the calculated magnetic order, leaves out its orbital and dipolar parts, which can be as large, and isn't given as a value. It has hardly been tested at this nucleus, and may be several times off.", "Spin–orbit coupling is left out, which can move the gradients at and beside Ir and In. In our tests it moved some heavy elements' by next to nothing, and Bi's in Bi₂Se₃ by over half.", "The gradients are those of the magnetic state, whose order, uneven filling of the orbitals or slight distortion can give a site a gradient or an asymmetry that the structure's symmetry forbids.", "A range runs over a site's atoms, which the magnetic state makes differ.", "The remaining notes are on the crystal's structure and ground state.", "r²SCAN can give a metal moments that are too large, or that the real one lacks, and can choose the wrong order."], "caution": "The crystal's structure or ground state is in some doubt; see the notes after the results.", "values": {"sites": {"Ir1": {"isomer_shift_mm_per_s": {"from": 2.04, "to": 2.07}, "quadrupole_splitting_mm_per_s": -1.42, "Vzz_1e21_V_per_m2": -8.5, "asymmetry": {"from": 0.7, "to": 0.75}, "Vzz_axis": "along b (towards a neighbouring Ir)", "contact_hyperfine_field_T": null}, "Ir2": {"isomer_shift_mm_per_s": 2.0, "quadrupole_splitting_mm_per_s": -2.13, "Vzz_1e21_V_per_m2": -13.8, "asymmetry": 0.03, "Vzz_axis": "along c (towards a neighbouring Ir)", "contact_hyperfine_field_T": null}}, "mean_isomer_shift_mm_per_s": 2.03}, "structure": {"cell": {"a": 10.774, "b": 11.13, "c": 11.739}, "sites": [["Ba", "8l", 0, 0.2848, 0.2165], ["Ba", "8m", 0.1922, 0, 0.1776], ["Ba", "8n", 0.3011, 0.3198, 0], ["Ir", "4g", 0, 0.1159, 0], ["Ir", "4i", 0, 0, 0.3883], ["In", "2b", 0, 0.5, 0.5], ["In", "2d", 0.5, 0, 0.5]], "relaxed_in": "r²SCAN", "starting_structure": "a calculated one from the Alexandria database"}, "ground_state": {"method": "r²SCAN", "program": "dft", "energy_above_hull_meV_per_atom": 72, "magnetic_order": "ferromagnetic", "kind_of_order_is_decided_in_this_method": false}, "notes_on_the_results": {"notes": ["The parameters are for atoms at rest. Velocities are for the γ ray of 73 keV. The splitting has the sign of eQVzz, for the ground level's tabulated quadrupole moment Q of +751 mb (Stone, IAEA, INDC(NDS)-0833, 2021). A site's number counts its element's sites in the structure's order.", "At Ir1 the calculation gives a contact hyperfine field of −3.9 to +1.3 T, counted as positive along the crystal's net spin moment.", "At Ir2 the calculation gives a contact hyperfine field of −1.2 T, counted as positive along the crystal's net spin moment.", "By Löwdin's projections in the DFT code, Ir1's d orbitals hold 8.23 electrons, and dxy + dx²−y² − (dxz + dyz)/2 − dz² is +0.22, with z along the axis of Vzz; Ir2's d orbitals hold 8.28 electrons, and dxy + dx²−y² − (dxz + dyz)/2 − dz² is +0.13, with z along the axis of Vzz. These counts move charge from anions to cations, so they compare only between sites with like neighbours, and to about 0.03 electron. A positive imbalance makes Vzz more positive, but uneven p orbitals, which aren't counted, often outweigh it.", "The isomer shift is against Ir metal, from the density at the nucleus by a straight line that is fitted to the measured shifts of 7 sites. So few sites make the known error itself unsure, and five of them are complex ions, which we calculated in salts of our own choice.", "The remaining notes are on the crystal's structure and ground state.", "The magnetic order is undecided, since the runs disagree on how the lowest states rank.", "In its magnetic order, a distortion shifts atoms by up to 0.07 Å, which is averaged out in the structure that is given."]}, "run_times": {"this_property": ["r²SCAN single point with electric field gradients (36 atoms, 96 k-points, spin-polarised): 14 min on 16 vCPUs (Intel Xeon).", "r²SCAN single point with electric field gradients on a coarser k-mesh as a check (36 atoms, 48 k-points, spin-polarised): 8.6 min on 16 vCPUs (Intel Xeon).", "r²SCAN single point, with its SCF unconverged (36 atoms, 75 k-points, spin-polarised): 19 min on 16 vCPUs (Intel Xeon).", "r²SCAN single point (36 atoms, 75 k-points, spin-polarised): 35 min on 32 vCPUs (Intel Xeon).", "Together these used 29 vCPU-hours."]}}